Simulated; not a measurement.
{"formula": "Ba3(BO3)As", "space_group": "P6_3/mmc", "property": "orbital make-up of the electronic states", "method": {"name": "r²SCAN, with Löwdin's projections of the states", "program": "our DFT code", "known_error": "In our tests on 61 crystals, our DFT code and VASP agreed within 0.05 eV on a centre and 1 point on a share nine times in ten, but another choice of orbitals often changes a share by 10 to 60% of itself, and typically moves a centre by 0.1 eV, or by 0.3 for an early metal's d and 0.7 for a metal's p."}, "notes": ["Our DFT code projects the states on free atoms' orbitals, made orthogonal by Löwdin's method, and our own script averages over energy, so counts and shares are approximate.", "A shell's centre is the mean energy of the middle 80% of its filled states, over all its element's atoms, and its marks are the means around their 10% and 90% points. Its count includes its share of the bonds, so a formally empty shell has one too.", "What a shell has below the lowest energy that is counted, as in the 2s bands of N, O and F, is left out, so its count can be short.", "Energies are from the valence-band top, and states are counted down to −12 eV, or −17 for Ba 5p and As 4s. A shell may have gaps between its marks, so its centre is a mean and needn't be a level. Weight in a distant band can pull a mark far out, and the centre too.", "The shares of the highest filled and the lowest empty state are means over any states that are degenerate with them. Those within 0.3 eV can differ, since a flatter band nearby can outweigh that state.", "The rest of the states lies in shells that aren't named, such as most elements' outer s, or in no orbital, as between the atoms. Most metals' empty p shells aren't projected on, so their neighbours' counts and shares take in part of that weight.", "The empty d shell of Ba is projected on for the shares, and not for the counts.", "The d shell of Ba is wide enough to take in part of the neighbours' states, so its weight in the filled states can be too high.", "These states are calculated without spin–orbit coupling, which would split Ba 5p.", "The remaining notes are on the crystal's structure and ground state.", "The gap in r²SCAN is typically 20 to 30% too narrow, by our tests."], "structure": {"cell": {"a": 5.535, "c": 13.911}, "sites": [["Ba", "2b", 0, 0, 0.25], ["Ba", "4f", "1/3", "2/3", 0.6021], ["B", "2c", "1/3", "2/3", 0.25], ["As", "2a", 0, 0, 0], ["O", "6h", 0.4781, 0.9562, 0.25]], "relaxed_in": "r²SCAN", "starting_structure": "a measured one from the Crystallography Open Database"}, "values": {"filled_shells": {"Ba 5p": {"electrons_per_atom": 5.9, "centre_eV": -12.98, "lower_mark_eV": -13.4, "upper_mark_eV": -12.1}, "B 2p": {"electrons_per_atom": 1.0, "centre_eV": -5.77, "lower_mark_eV": -6.3, "upper_mark_eV": -5.5}, "As 4s": {"electrons_per_atom": 1.8, "centre_eV": -8.63, "lower_mark_eV": -9.0, "upper_mark_eV": -8.5}, "As 4p": {"electrons_per_atom": 4.9, "centre_eV": -0.63, "lower_mark_eV": -1.0, "upper_mark_eV": -0.3}, "O 2p": {"electrons_per_atom": 5.1, "centre_eV": -4.21, "lower_mark_eV": -6.7, "upper_mark_eV": -2.7}}, "shares_within_0.3_eV_of_the_valence_band_top_percent": {"As 4p": 78, "Ba 5d": 14, "O 2p": 1, "the rest": 6}, "shares_within_0.3_eV_of_the_conduction_band_bottom_percent": {"Ba 5d": 90, "O 2p": 3, "As 4p": 1, "B 2p": 1, "the rest": 6}, "shares_of_the_highest_filled_state_percent": {"As 4p": 83, "Ba 5d": 11, "the rest": 6}, "shares_of_the_lowest_empty_state_percent": {"Ba 5d": 99, "the rest": 1}}, "ground_state": {"method": "r²SCAN", "program": "our DFT code", "energy_above_hull_meV_per_atom": 0, "magnetic_order": "none"}, "notes_on_the_results": {"notes": ["The highest energy at which Ba 5p holds most of the states is −12.26 eV, and the next band begins 3.40 eV above that."]}, "run_times": {"this_property": ["Our DFT code, r²SCAN single point with density of states, 2 runs (16 atoms, 108 k-points, 576-point k-mesh for the density of states): 10 s each on 16 vCPUs (AMD EPYC).", "Of these, the runs added for the analysis of the shells used 2.7 vCPU-minutes.", "Of these, the runs added for the analysis of the band edges used 2.7 vCPU-minutes."]}}